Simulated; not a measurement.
{"title": "The resistivity that dilute C adds to CuAl2", "method": "Plane-wave PAW DFT in our DFT code, at 570 eV with a Fermi–Dirac smearing of 0.1 eV. In a small cell of 96 sites, r²SCAN relaxed each defect from one or more shaken starts with no symmetry, and the lowest end was searched for lower electronic and magnetic states in each functional but LAK, which is run without spin, and only where r²SCAN finds no moment. A moment that gains under 0.01 eV is dropped. That form, and up to two within 0.2 eV of it, were then relaxed with their symmetry held in a large cell of 192 sites at the crystal's own lattice, which chose between them. The resistivity is that of a lone defect in the infinite metal, to all orders in the large cell's self-consistent potential (on 3×3×3 k-points), and is averaged over its equivalent sites and orientations. One at.% is one defect for each 100 of the crystal's atoms. At the Al site, a separate search in that small cell began with the guest in holes beside the empty site, or in the place of an unlike neighbour that had moved onto it. A few of its lowest new ends were further starts, and were ranked in the large cell too. One is taken if it's lower by about 0.02 eV or more. At the Al site, that search had one more start, which was modelled on the lowest form of a wider search of ours, in which learned potentials proposed forms and VASP relaxed them. At the Al site, a lower form of another sort, with the guest well off that site or a host atom off its own, is given separately, as a pair. Its gain is from the final runs, while the energies of the next lowest ends are the relaxations', so the two can differ. PBEsol, RPBE and LAK take the same structure, scaled to their own volume of the crystal. It's the cold, dilute limit, with no phonons, clusters or Kondo effect, and with no spin–orbit coupling unless that is named.", "our tests": "In our r²SCAN tests on about ten symmetric defects in six good metals, a denser mesh or a smearing of 0.04 eV changed the resistivity by at most 2%, and a cell of half the size by at most 4% (or 5% for one very weak scatterer). On 28 impurities' places, about twice as many fresh starts of the same kinds found nothing lower by more than about 0.01 eV, but other kinds of start often did. The functionals' spread is no bound on the error. Every guest between the sites also had a separate search, which began with it in a host atom's place. That found a lower form for about one in twelve, all in compounds, and their records give that form or tell of it. About half of all the guests between the sites also had a wider search in VASP, which led to a form lower than ours for about 4% of them, so some of the rest probably have one too. Where H, B, C, N, O, F, P, S, Cl or Ar stands for a host atom, it was also searched from farther off that site. That found a lower form or pair at about one site in five, as their records say. Other guests had that search only in a few roomy hosts. About 600 of the searched sites also had a wider search in VASP, which led to a still lower form or pair at about 4% of them, so some of the rest probably have one too.", "lab check": "This method passed its lab check on elemental metals. The main method differed from the measured residual resistivities of 67 solutes and vacancies, in 12 elemental metals, by 30% on average, where our limit for passing is 35%. The 6 vacancies were off by a factor of 1.6 on average (5 too high), and the 12 solutes in cobalt by a factor of 1.6 on average (11 too low). The worst was a magnetic solute, too low by a factor of 4.9 in r²SCAN, but within a quarter in three other functionals. The main method differed from 6 less certain values, among them Ru's only two, by a factor of 2.3 on average. We found no measurement for Rh, Ir or a compound.", "host": {"formula": "CuAl2", "structure": "θ phase", "space group": "I4/mcm (140)", "a, b and c in r²SCAN, Å": [6.001, 6.001, 4.8]}, "defects": [{"defect": "C between the sites", "the added resistivity in the dilute limit, in µΩ·cm per at.%, as a mean over directions": {"r²SCAN": 9.88, "PBEsol": 9.04, "RPBE": 8.75, "LAK": 10.1}, "the methods' range, as % of their mean": 14, "that resistivity along each axis, in r²SCAN": {"a": 9.91, "c": 9.82}, "that resistivity from the small cell, in r²SCAN": {"relaxed": 9.84}, "the relaxed defect, in r²SCAN": {"nearest atoms' distances from it, Å (and those of their sites in the perfect crystal)": ["4 Al at 1.96 (1.81)"], "largest move of a host atom, Å": 0.15, "swelling of the crystal at a fixed number of sites, Å³, from the stress": 7.9}, "search": {"starts": 7, "of which ended in this form": 7}}, {"defect": "C bound to a vacancy on the Cu site", "the added resistivity in the dilute limit, in µΩ·cm per at.%, as a mean over directions": {"r²SCAN": 12.3, "PBEsol": 11.2, "RPBE": 10.7, "LAK": 12.6}, "the methods' range, as % of their mean": 16, "that resistivity along each axis, in r²SCAN": {"a": 12.3, "c": 12.4}, "that resistivity from the small cell, in r²SCAN": {"relaxed": 12.3, "with the host's atoms left on their sites": 12.2}, "the relaxed defect, in r²SCAN": {"nearest atoms' distances from it, Å (and those of their sites in the perfect crystal)": ["1 Al at 1.93 (1.53)", "1 Al at 1.97 (1.75)", "1 Al at 2.01 (1.90)", "1 Al at 2.12 (2.32)", "1 Al at 2.21 (2.58)"], "largest move of a host atom, Å": 0.4, "distance from the site's middle, Å": 2.56, "swelling of the crystal at a fixed number of sites, Å³, from the stress": 0.8}, "search": {"starts": 6, "of which ended in this form": 4, "next lowest ends, in r²SCAN": [{"eV higher, in the small cell": 0.99, "nearest atoms": {"Al": 5}, "shortest distance, Å": 1.94}]}}, {"defect": "C bound to a vacancy on the Al site", "the added resistivity in the dilute limit, in µΩ·cm per at.%, as a mean over directions": {"r²SCAN": 10.9, "PBEsol": 9.92, "RPBE": 9.63, "LAK": 11.3}, "the methods' range, as % of their mean": 16, "that resistivity along each axis, in r²SCAN": {"a": 11.0, "c": 10.8}, "that resistivity from the small cell, in r²SCAN": {"relaxed": 11.1, "with the host's atoms left on their sites": 10.3}, "the relaxed defect, in r²SCAN": {"nearest atoms' distances from it, Å (and those of their sites in the perfect crystal)": ["1 Al at 2.04 (2.52)", "2 Al at 2.05 (1.95)", "1 Al at 2.14 (2.36)", "2 Cu at 2.39 (2.49)"], "largest move of a host atom, Å": 0.58, "distance from the site's middle, Å": 1.37, "swelling of the crystal at a fixed number of sites, Å³, from the stress": -4.8}, "search": {"starts": 6, "of which ended in this form": 2, "next lowest ends, in r²SCAN": [{"eV higher, in the small cell": 0.26, "nearest atoms": {"Cu": 2, "Al": 4}, "shortest distance, Å": 1.96}, {"eV higher, in the small cell": 0.32, "nearest atoms": {"Al": 4, "Cu": 1}, "shortest distance, Å": 1.93}, {"eV higher, in the small cell": 0.54, "nearest atoms": {"Al": 4, "Cu": 2}, "shortest distance, Å": 2.0}]}, "doubts": ["Some of these results are doubtful; see the notes after them."], "notes_on_the_results": {"doubts": ["In r²SCAN it's only metastable, since the same atoms are 0.20 eV lower as a pair: C in a hole 2.9 Å from a vacancy on the Al site."]}}], "lower pairs": [{"defect": "C in a hole 2.9 Å from a vacancy on the Al site", "the added resistivity in the dilute limit, in µΩ·cm per at.%, as a mean over directions": {"r²SCAN": 14.8, "PBEsol": 13.6, "RPBE": 13.2, "LAK": 15.3}, "the methods' range, as % of their mean": 15, "its energy less that of C bound to a vacancy on the Al site, which has the same atoms, eV": {"r²SCAN": -0.2, "PBEsol": -0.07, "RPBE": -0.25}, "that resistivity along each axis, in r²SCAN": {"a": 14.8, "c": 14.8}, "that resistivity from the small cell, in r²SCAN": {"relaxed": 14.7, "with the host's atoms left on their sites": 15.4}, "the relaxed defect, in r²SCAN": {"nearest atoms' distances from it, Å (and those of their sites in the perfect crystal)": ["1 Al at 1.92 (1.61)", "2 Al at 1.96 (1.82)", "1 Al at 2.00 (2.05)"], "largest move of a host atom, Å": 0.35, "distance from the site's middle, Å": 2.85, "swelling of the crystal at a fixed number of sites, Å³, from the stress": 4.1, "Bader charge, e": -2.73, "host atoms' median Bader charges, e": {"Cu": -2.12, "Al": 1.06}}, "search": {"starts": 7, "of which ended in this form": 1, "next lowest ends, in r²SCAN": [{"eV higher, in the large cell": 0.2, "nearest atoms": {"Al": 4, "Cu": 2}, "shortest distance, Å": 2.04}]}}], "where it sits": {"about": "Each place's energy over the lowest one's, in eV, with any host atom that it replaces returned to the crystal. Vibrations are left out, and this doesn't say how much dissolves. The energies depend on the host's chemical potentials, and are given at the two outer bounds, where one of its own point defects costs nothing. A compound that forms a second phase first can stop an eV or more short of either. A functional is left out if those defects lack it, or if in it they would form by themselves. A place that is lowest at both bounds is lowest at any composition, and otherwise these don't settle it.", "at the bound that is rich in Cu": {"between the sites": {"r²SCAN": 0.0, "PBEsol": 0.0, "RPBE": 0.0}, "bound to a vacancy on the Cu site": {"r²SCAN": 0.93, "PBEsol": 0.97, "RPBE": 0.91}, "bound to a vacancy on the Al site": {"r²SCAN": 0.97, "PBEsol": 1.01, "RPBE": 1.01}, "in a hole 2.9 Å from a vacancy on the Al site": {"r²SCAN": 0.77, "PBEsol": 0.94, "RPBE": 0.76}}, "at the bound that is rich in Al": {"between the sites": {"r²SCAN": 0.0, "PBEsol": 0.0, "RPBE": 0.0}, "bound to a vacancy on the Cu site": {"r²SCAN": 0.04, "PBEsol": 0.08, "RPBE": 0.16}, "bound to a vacancy on the Al site": {"r²SCAN": 1.42, "PBEsol": 1.45, "RPBE": 1.38}, "in a hole 2.9 Å from a vacancy on the Al site": {"r²SCAN": 1.22, "PBEsol": 1.38, "RPBE": 1.13}}, "halfway between those": {"between the sites": {"r²SCAN": 0.0, "PBEsol": 0.0, "RPBE": 0.0}, "bound to a vacancy on the Cu site": {"r²SCAN": 0.49, "PBEsol": 0.52, "RPBE": 0.54}, "bound to a vacancy on the Al site": {"r²SCAN": 1.19, "PBEsol": 1.23, "RPBE": 1.2}, "in a hole 2.9 Å from a vacancy on the Al site": {"r²SCAN": 0.99, "PBEsol": 1.16, "RPBE": 0.94}}}, "series": ["The resistivity of C between the sites in conductors for wiring", "The resistivity of foreign atoms between the sites of CuAl2", "The resistivity of C in place of an atom in conductors for wiring", "The resistivity of foreign atoms on the Cu site of CuAl2", "The resistivity of foreign atoms on the Al site of CuAl2", "The resistivity of C paired with a vacancy or a displaced atom in conductors for wiring"], "structures, in r²SCAN": {"crystal": {"primitive vectors, Å": [[0.0, 0.0, -4.8004], [3.0007, -3.0007, -2.4002], [-3.0007, -3.0007, 2.4002]], "atoms, Å": ["Cu 0 0 -1.2001", "Cu 0 0 -3.6003", "Al 0.9557 -2.045 -2.4002", "Al -0.9557 -3.9564 -2.4002", "Al -0.9557 -2.045 0", "Al 0.9557 -3.9564 -4.8004"], "supercell, in primitive vectors": [[4, -2, 2], [2, -2, -2], [0, 2, -2]]}, "C between the sites": {"place in the crystal, Å": [0.0, -3.001, 1.2], "nearest atoms, from there": ["C 0 0 0", "Al -1.048 1.048 -1.281", "Al 1.048 1.048 1.281", "Al -1.048 -1.048 1.281", "Al 1.048 -1.048 -1.281", "Cu 0 -3.052 0", "Cu -3.052 0 0", "Cu 0 3.052 0", "Cu 3.052 0 0", "Al -2.11 -2.11 -1.247", "Al -2.11 2.11 1.247", "Al 2.11 2.11 -1.247", "Al 2.11 -2.11 1.247", "Cu 0.01 2.999 -2.405", "Cu 0.01 -2.999 2.405", "Cu -0.01 -2.999 -2.405", "Cu -2.999 -0.01 -2.405", "Cu -0.01 2.999 2.405", "Cu 2.999 -0.01 2.405", "Cu 2.999 0.01 -2.405", "Cu -2.999 0.01 2.405", "Al 0.96 0.96 -3.626", "Al -0.96 -0.96 -3.626", "Al 0.96 -0.96 3.626", "Al -0.96 0.96 3.626"]}, "C bound to a vacancy on the Cu site": {"place in the crystal, Å": [0.0, 0.0, -1.2], "nearest atoms, from there": ["Al -1.719 1.116 1.081", "Cu 0.021 -0.057 -2.426", "Cu 0.022 -0.033 2.426", "Al -0.938 -1.942 1.182", "Al 1.117 1.817 1.249", "Al -1.965 -0.951 -1.218", "Al 1.982 -0.964 1.196", "Al 0.958 -1.987 -1.197", "C -0.324 2.533 0.108", "Al 2.083 0.854 -1.276", "Al -1.089 1.876 -1.536", "Al 0.855 3.83 -1.083", "Al -3.841 -0.862 1.22", "Cu -2.969 -2.959 0.006", "Cu 2.981 -2.986 0.003", "Al 0.937 -3.93 1.218", "Al -0.939 -3.936 -1.206", "Al -3.935 0.963 -1.223", "Al 3.953 0.94 1.204", "Al 0.945 2.003 -3.62", "Cu 3.015 2.987 0.008", "Al -2.027 -0.953 3.614", "Al -0.961 2.01 3.644", "Al 0.958 -2.057 3.624", "Al 2.044 -0.976 -3.628", "Al -0.951 -2.062 -3.629", "Al 4 -1.002 -1.223"]}, "C bound to a vacancy on the Al site": {"place in the crystal, Å": [0.956, -2.045, -2.4], "nearest atoms, from there": ["C -0.369 -0.369 1.263", "Al -1.498 -1.498 -0.003", "Cu -0.984 1.938 1.147", "Cu 1.938 -0.984 1.147", "Cu -0.999 2.09 -1.238", "Cu 2.09 -0.999 -1.238", "Al 0.947 0.947 2.311", "Al 1.045 1.045 -2.329", "Al 0.031 -1.892 -2.445", "Al -1.892 0.031 -2.445", "Al 2.981 1.049 -0.036", "Al 1.049 2.981 -0.036", "Al -1.949 0.042 2.495", "Al 0.042 -1.949 2.495", "Al 1.157 -3.07 -0.048", "Al -3.07 1.157 -0.048", "Cu -0.956 -3.87 -1.179", "Cu -3.87 -0.956 -1.179", "Cu -0.949 -3.899 1.193", "Cu -3.899 -0.949 1.193", "Cu -0.949 2.059 -3.618", "Cu 2.059 -0.949 -3.618", "Cu -0.964 2.061 3.622", "Cu 2.061 -0.964 3.622", "Al 4.064 -1.925 -0.003", "Al -1.925 4.064 -0.003"]}, "C in a hole 2.9 Å from a vacancy on the Al site": {"place of the site that lost its atom, Å": [0.956, -2.045, -2.4], "nearest atoms, from there": ["Cu -1.004 2.075 1.218", "Cu 2.075 -1.004 1.218", "Cu -1.014 2.083 -1.204", "Cu 2.083 -1.014 -1.204", "Al -1.922 -1.922 0.019", "Al 1.023 1.023 2.355", "Al 0.855 0.855 -2.511", "C 1.835 1.835 -1.185", "Al -1.897 0.007 2.402", "Al 0.007 -1.897 2.402", "Al 0.008 -1.915 -2.404", "Al -1.915 0.008 -2.404", "Al 1.091 -2.985 0.012", "Al -2.985 1.091 0.012", "Al 3.05 0.988 0.104", "Al 0.988 3.05 0.104", "Cu -0.955 -3.939 -1.194", "Cu -3.939 -0.955 -1.194", "Cu -0.955 -3.95 1.207", "Cu -3.95 -0.955 1.207", "Cu -0.967 2.047 3.613", "Cu 2.047 -0.967 3.613", "Cu -0.98 2.062 -3.622", "Cu 2.062 -0.98 -3.622", "Al 4.109 -1.919 0.006", "Al -1.919 4.109 0.006", "Al 4.151 -0.071 -2.444", "Al -0.071 4.151 -2.444", "Al 2.963 2.963 -2.392", "Cu 5.07 2.04 -1.192", "Cu 2.04 5.07 -1.192"]}}, "run_times": ["r²SCAN relaxation of the perfect crystal in our DFT code (6 atoms): 16 s on 8 vCPUs (AMD EPYC).", "r²SCAN relaxations from several starts, without symmetry, in our DFT code, 4 runs (96 to 97 atoms): 868 to 1,958 s each on 16 vCPUs (AMD EPYC, AMD EPYC 9755).", "r²SCAN search for lower electronic states in our DFT code, 4 runs (96 to 97 atoms): 385 to 881 s each on 16 vCPUs (AMD EPYC, AMD EPYC 9755).", "PBEsol stresses of the perfect crystal, for its volume, in our DFT code (6 atoms): 25 s on 8 vCPUs (AMD EPYC).", "PBEsol search for lower electronic states in our DFT code, 4 runs (96 to 97 atoms): 165 to 371 s each on 16 vCPUs (AMD EPYC, AMD EPYC 9755).", "RPBE stresses of the perfect crystal, for its volume, in our DFT code (6 atoms): 25 s on 8 vCPUs (AMD EPYC).", "RPBE search for lower electronic states in our DFT code, 4 runs (96 to 97 atoms): 229 to 355 s each on 16 vCPUs (AMD EPYC, AMD EPYC 9755).", "r²SCAN relaxation in our DFT code, 4 runs (192 to 193 atoms): 168 to 519 s each on 16 vCPUs (AMD EPYC, AMD EPYC 9755).", "r²SCAN residual resistivity in our DFT code, 11 runs (96 to 193 atoms): 105 to 704 s each on 16 vCPUs (AMD EPYC, AMD EPYC 9755, Intel Xeon).", "PBEsol residual resistivity in our DFT code, 4 runs (192 to 193 atoms): 222 to 615 s each on 16 vCPUs (AMD EPYC, Intel Xeon).", "RPBE residual resistivity in our DFT code, 4 runs (192 to 193 atoms): 171 to 392 s each on 16 vCPUs (AMD EPYC).", "LAK stresses of the perfect crystal, for its volume, in our DFT code (6 atoms): 29 s on 8 vCPUs (AMD EPYC).", "LAK residual resistivity in our DFT code, 4 runs (192 to 193 atoms): 237 to 486 s each on 16 vCPUs (AMD EPYC).", "r²SCAN single point on the perfect supercell in our DFT code, 2 runs (96 to 192 atoms): 13 to 20 s each on 16 vCPUs (AMD EPYC).", "PBEsol single point on the perfect supercell in our DFT code (192 atoms): 22 s on 16 vCPUs (AMD EPYC).", "RPBE single point on the perfect supercell in our DFT code (192 atoms): 16 s on 16 vCPUs (AMD EPYC).", "r²SCAN stresses of the perfect crystal, for its volume, in our DFT code (6 atoms): 40 s on 8 vCPUs (AMD EPYC)."]}